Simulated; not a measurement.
{"formula": "MnSn3(PO4)4", "space_group": "Pm", "property": "refractive index and optical absorption", "method": {"name": "r²SCAN+U by independent particles, moved to HSE06's gap, without excitons, local fields, phonons or spin–orbit coupling", "program": "dft", "known_error": "We have no test on magnets, and in our tests on 54 other crystals with direct gaps over 1.2 eV, it missed the refractive index measured below the gap by 3% on average."}, "notes": ["In a magnet one shift for all transitions is crude, and those within an ion's own shell, which colour many such crystals, are missing.", "The onsets share the error of HSE06's gap. In our tests on eight chalcogenides of divalent manganese, HSE06 missed the measured gap by 0.3 eV on average, and was about 1 eV too narrow in the one oxide.", "The remaining notes are on the crystal's structure and ground state.", "In our tests on oxides of divalent Mn or Ni, the gap in r²SCAN with a U was mostly too narrow, by up to 1.8 eV.", "r²SCAN+U can choose the wrong magnetic order, or give one to a crystal that really has none."], "values": {"refractive_index_at_long_wavelengths": 1.79, "electronic_permittivity": 3.19, "refractive_index_at_589_nm": 1.83, "refractive_index_at_589_nm_by_polarisation": {"at 37° from a": 1.81, "at 37° from c": 1.83, "along b": 1.86}, "birefringence_at_long_wavelengths": 0.023, "birefringence_at_589_nm": 0.042, "abbe_number": null, "onset_of_direct_absorption_at_1_per_μm_eV": 2.98, "onset_above_band_gap_eV": 0.82, "onset_of_direct_absorption_at_10_per_μm_eV": 3.21, "direct_absorption_at_589_nm_per_μm": 0, "efficiency_of_an_ideal_solar_cell_0.5_μm_thick_by_direct_absorption_percent": 3.3}, "structure": {"cell": {"a": 5.027, "b": 6.075, "c": 10.253, "beta": 89.97}, "sites": [["Mn", "1a", 0.0213, 0, -0.0004], ["Sn", "1a", 0.3587, 0, 0.4864], ["Sn", "1b", 0.5253, 0.5, 0.0615], ["Sn", "1b", 0.8657, 0.5, 0.5604], ["P", "1a", 0.5523, 0, 0.1876], ["P", "1a", 0.7713, 0, 0.6761], ["P", "1b", 0.0967, 0.5, 0.8861], ["P", "1b", 0.3445, 0.5, 0.3522], ["O", "1a", 0.0462, 0, 0.6095], ["O", "1a", 0.2576, 0, 0.1679], ["O", "1a", 0.6222, 0, 0.3351], ["O", "1a", 0.7992, 0, 0.8209], ["O", "1b", 0.1446, 0.5, 0.7433], ["O", "1b", 0.2606, 0.5, 0.208], ["O", "1b", 0.6413, 0.5, 0.3644], ["O", "1b", 0.7955, 0.5, 0.9175], ["O", "2c", 0.24, 0.3037, 0.9573], ["O", "2c", 0.2113, 0.2967, 0.42], ["O", "2c", 0.5975, 0.192, 0.616], ["O", "2c", 0.6952, 0.2004, 0.1195]], "relaxed_in": "r²SCAN+U (U = 1.7 eV on Mn)", "starting_structure": "a calculated one from the Alexandria database"}, "ground_state": {"method": "r²SCAN+U", "program": "dft", "energy_above_hull_meV_per_atom": 100, "magnetic_order": "antiferromagnetic"}, "notes_on_the_results": {"notes": ["Every transition is moved up by 0.76 eV, which makes the least direct gap 2.17 eV, as in HSE06. That is also its band gap, to within 0.02 eV.", "The transition across r²SCAN+U's least direct gap is forbidden or nearly so: its Kane energy 2|p|²/m is under 0.01 eV. The first transition at that point whose mean Kane energy is 1 eV or more lies 2.83 eV higher.", "Direct absorption that is under 1 per μm, but can still matter in a thick piece, begins at the least direct gap of 2.17 eV.", "The polarisations' onsets lie close together: their spread, from where one reaches 1 per μm to where all do, is 0.06 eV.", "Up to 9 eV, the mean ε₂, smoothed by 0.1 eV, has peaks of 0.94 at 3.2 eV, 2.4 at 5.7 eV and 2.4 at 6.5 eV.", "The mean index rises by 0.0486 from 656 to 486 nm, for an Abbe number of 17.1, which doesn't count, since the crystal absorbs at or near those wavelengths.", "Sunlight (AM1.5G) offers 11.3 mA/cm² above the band gap of 2.16 eV, of which a film 500 nm thick on a mirror, with no reflection at its front, absorbs 2.0. With only the radiative loss of a perfect absorber with that gap, a film's efficiency would be 3.3%."]}, "run_times": {"this_property": ["HSE06 single point with band energies (48 atoms, 12 k-points, bands at 4 k-points, spin-polarised): 78 s on 32 vCPUs (AMD EPYC).", "r²SCAN+U single point with independent-particle optics (48 atoms, 60 k-points, 30-point k-mesh for the optics, 320 bands, k·p interpolation between the k-points, spin-polarised): 2.5 min on 16 vCPUs (AMD EPYC).", "r²SCAN+U single point with independent-particle optics (48 atoms, 60 k-points, 1 k-point for the optics, 71 empty bands, spin-polarised): 82 s on 16 vCPUs (AMD EPYC).", "Together these used 1.7 vCPU-hours."]}}